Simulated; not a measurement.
{"formula": "CuSbS3", "space_group": "R-3", "property": "point defect", "of": {"defect": "Cu on Sb's site"}, "method": {"name": "HSE06 supercell at one k-point, with the atoms held where r²SCAN+rVV10 left them after a search in PBEsol, and corrected for its size", "program": "VASP 6.6.1, with our DFT code for the band gap and the permittivities, and pydefect 0.10.1 for the correction"}, "notes": ["Each charge's spin was chosen at a k-point that splits degenerate levels, and in PBEsol unless another came close there, so a higher one may be the true one. Only the nearest neighbours are listed, so longer bonds may be left out.", "The remaining notes are on the crystal's structure and ground state.", "r²SCAN+rVV10 puts Cu's and Ag's filled d levels too high, so such a compound's gap is typically 0.6 to 1.1 eV too narrow, and can close."], "caution": "Some of these results are doubtful; see the notes after them.", "structure": {"cell": {"a": 6.282, "c": 18.16}, "sites": [["Cu", "6c", 0, 0, 0.0752], ["Sb", "6c", 0, 0, 0.3345], ["S", "18f", 0.0033, 0.3522, 0.9168]], "relaxed_in": "r²SCAN+rVV10", "starting_structure": "a calculated one from the Alexandria database"}, "values": {"host_band_gap_eV": 0.87, "stable_charges": [0], "further_charges_may_be_stable": true, "transition_levels": []}, "ground_state": {"method": "r²SCAN+rVV10", "program": "our DFT code", "energy_above_hull_meV_per_atom": 38, "magnetic_order": "none"}, "notes_on_the_results": {"notes": ["Charges from 0 to −4 were calculated, in a supercell of 60 atoms whose images lie 11.3 Å apart. There, at one mean-value k-point, away from Γ, VASP relaxed 15 defect structures with PBEsol, and then, with r²SCAN+rVV10, the best at each charge that the defect held. A relaxation stops, often at its first step in the second functional, once it is predicted to gain under 4 meV more in the first or 8 meV in the second, and that gain is counted. One that runs out of steps may have up to 50 meV left. The size correction (after Kumagai and Oba) uses a static permittivity of 7.3 to 18.4 by axis, from our DFT code's perturbation theory with r²SCAN. That functional gives this crystal a direct gap of only 0.34 eV, so the permittivity is a rough one, from a coarse k-mesh that avoids the points of high symmetry.", "VASP then ran HSE06 on two of the defect's structures and on the perfect cell, with the atoms held. Those are the states that were stable in r²SCAN or might become so, with any other spin that lay lowest in PBEsol but that neither of the two could hold, and the hybrid hasn't tested any other charge. The valence-band top is the perfect cell's highest level, moved by r²SCAN's step from its k-point to the true top, and the gap of 0.9 eV is HSE06's by our DFT code. These values leave out spin–orbit coupling, which narrows the ground state's gap by 0.02 eV.", "A charge of −1 isn't counted, since its last carriers may belong to the host, and stay near the defect only in so small a cell. But it may be a real state of the defect.", "As the Fermi level rises through the gap, the defect's charge seems to go from 0 to −1. (0/−1) isn't settled, and came out 0.46 eV above the valence-band top and 0.41 eV below the conduction-band bottom. No positive state was found to be stable in the gap.", "Counting from the valence-band top, the study from r²SCAN+rVV10's energies, in the same gap, has no level in the gap.", "At a charge of −1, with one unpaired electron and 67% of the atoms' spin on one Cu and two S, it has 6 S at 2.37 to 2.52 Å, where Sb had 6 S at 2.54 Å. At a charge of 0, it has 6 S at 2.40 Å, where Sb had 6 S at 2.54 Å.", "Where Cu has a partly filled d or f shell, its levels are less sure, since its structures and spins come from semilocal functionals, and a hybrid too can misplace such a shell. No run was made at a positive charge, since the search stops where PBEsol shows no level of the defect's own for more holes, so such a state isn't ruled out."], "on_the_method": {"known_error": "This sort of defect wasn't checked systematically, but donors' levels deeper than 0.1 eV were 0.3 eV from measured ones on average, and anion vacancies' 0.5 eV."}}, "run_times": {"this_property": ["Our DFT code, r²SCAN single point, 2 runs (10 atoms): 8 s (4×4×4 k-mesh) and 12 s (200 k-points) on 4 vCPUs (AMD EPYC).", "Our DFT code, r²SCAN single point with band energies (10 atoms, 100 k-points, bands at 112 k-points): 9 s on 16 vCPUs (AMD EPYC).", "Our DFT code, r²SCAN single point with band energies (10 atoms, 100 k-points, bands at 13 k-points): 15 s on 4 vCPUs (AMD EPYC).", "Our DFT code, HSE06 single point with band energies (10 atoms, 81 k-points, bands at 2 k-points): 77 s on 16 vCPUs (AMD EPYC).", "Our DFT code, HSE06 single point (10 atoms, 81 k-points): 57 s on 16 vCPUs (AMD EPYC).", "Our DFT code, r²SCAN single point with band energies (10 atoms, 98 k-points, bands at 4 k-points): 6 s on 4 vCPUs (AMD EPYC).", "Our DFT code, r²SCAN DFPT permittivity and Born charges with their ground state (10 atoms, 50 k-points): 2.4 min on 16 vCPUs (AMD EPYC).", "Our DFT code, r²SCAN DFPT Γ-point phonons with their ground state (10 atoms, 50 k-points): 8.3 min on 16 vCPUs (AMD EPYC).", "pydefect, finite-size charge corrections, 13 runs: 2 to 3 s each on 4 vCPUs (AMD EPYC), summing to 28 s.", "Its runs, timed or not, include those on the perfect crystal, and the semilocal search for the defect's structures."]}}